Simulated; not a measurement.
{"material": "amorphous La₀.₈Sm₀.₂O₁.₅ on InGaAs₂", "family": "amorphous insulators on silicon, germanium and other cubic channels", "design": {"channel": "InGaAs2", "host": "La", "guest": "Sm", "share": 0.2, "nitrogen": 0}, "what": "one cell of amorphous La₀.₈Sm₀.₂O₁.₅", "formula": "La29Sm7O54", "method": "Quenched from the melt with the learned potential PET-MAD, which also gave the vibrations, and relaxed with its cell in r²SCAN (our DFT code). The gap with vibrations is from one snapshot, so its difference from the gap at rest is noisy. A gap is at Γ. It passes over one filled level for every 20 anions, and up to as many empty ones that are spread over fewer than ten atoms. The optical permittivity is from r²SCAN in VASP.", "check_against_measurements": {"summary": "This method failed its check, against internal photoemission from one group on 12 channels and photoemission from seven groups on silicon. Between channels, a change in the insulator's conduction edge over the channel's valence edge was 0.68 eV off (root mean square), where 0.5 was allowed and predicting no change gives 0.70. A change of insulator was 0.69 eV off for electrons, against 0.64, and 0.87 for holes, against 0.92. Without silica, both were about twice as far off as predicting no change. Against internal photoemission, the conduction edges of insulators other than silica lay 0.5 eV too low on silicon, on average, and 0.5 eV too high on germanium. Barriers for holes were 0.7 eV too high on average, and Al₂O₃'s and HfO₂'s on silicon 0.9 to 2.3 eV too high. Nine of the alloy channels weren't compared, SiGe among them. The channel's gap, which the barrier for electrons subtracts, is unchecked, as are the density, the permittivity and the bonds.", "properties": {}}, "known_limit": "Where our DFT code holds a lanthanide's 4f shell in the core, it uses pslibrary's PAW files with an added f projector. That projector was set by agreement with VASP, so a repeat in VASP isn't wholly independent.", "caveats": ["The learned potential treated Sm as Y. DFT has Sm with its 4f shell in the core, so the edges leave out any 4f levels.", "By our own rule, a cell is partly crystallised if its cations' strongest Bragg peak is over half a perfect crystal's. Glassy ones have 0.15 to 0.4 of it, and some lie between.", "The hybrid's gaps of these glasses can miss those of real films by about 2 eV either way. Silica's is 9.9 eV against a measured 8.9 (Afanas'ev and Stesmans, 2000)."], "quench_ps": 13.8, "partly_crystallised": true, "density_g_cm3": 6.546, "optical_permittivity_zz": 4.368, "gap_ev": {"r2scan": 4.031, "hse06": 5.022, "dielectric_dependent_pbe0": 5.576, "dielectric_dependent_pbe0_with_vibrations": 5.376}, "cations": {"La": {"anions_around": 6.517, "median_bond_angstrom": 2.469}, "Sm": {"anions_around": 6.0, "median_bond_angstrom": 2.341}}, "largest_force_left_ev_angstrom": 0.018, "structure_from_learned_potential": {"lattice_angstrom": [[11.407, 0.0, 0.0], [0.0, 11.407, 0.0], [0.0, 0.0, 11.407]], "sites_fractional": [["La", 0.5085, 0.1615, 0.8685], ["O", 0.4621, 0.5886, 0.3319], ["O", 0.3205, 0.0927, 0.999], ["La", 0.3905, 0.4487, 0.0925], ["Sm", 0.36, 0.8414, 0.679], ["O", 0.0722, 0.0514, 0.4986], ["La", 0.8805, 0.8687, 0.3604], ["O", 0.3686, 0.3378, 0.2727], ["O", 0.0274, 0.795, 0.9747], ["O", 0.3742, 0.0438, 0.7025], ["O", 0.0465, 0.181, 0.166], ["La", 0.4738, 0.1817, 0.5585], ["O", 0.5245, 0.7978, 0.7672], ["O", 0.6333, 0.0453, 0.5975], ["La", 0.4088, 0.1382, 0.1945], ["La", 0.0175, 0.3911, 0.1277], ["O", 0.2397, 0.0512, 0.2819], ["La", 0.3468, 0.4372, 0.7093], ["La", 0.8344, 0.1292, 0.557], ["O", 0.1762, 0.46, 0.5903], ["O", 0.2674, 0.8244, 0.8476], ["La", 0.0166, 0.8796, 0.792], ["O", 0.2545, 0.8344, 0.0975], ["O", 0.4521, 0.425, 0.5145], ["O", 0.6094, 0.9821, 0.9007], ["O", 0.595, 0.4708, 0.1569], ["O", 0.9387, 0.2312, 0.4079], ["La", 0.2863, 0.4765, 0.3982], ["La", 0.1225, 0.6527, 0.5963], ["La", 0.7076, 0.382, 0.7043], ["La", 0.1842, 0.1039, 0.6715], ["Sm", 0.6859, 0.9035, 0.7218], ["O", 0.205, 0.2776, 0.786], ["O", 0.8437, 0.7553, 0.7478], ["La", 0.7187, 0.6197, 0.2064], ["O", 0.8995, 0.2515, 0.7084], ["O", 0.6896, 0.806, 0.5346], ["La", 0.7059, 0.9287, 0.0827], ["La", 0.4116, 0.9027, 0.9686], ["La", 0.592, 0.9496, 0.4008], ["O", 0.418, 0.8522, 0.4736], ["O", 0.5062, 0.2672, 0.044], ["O", 0.0729, 0.8508, 0.2868], ["La", 0.1355, 0.2074, 0.3706], ["O", 0.7339, 0.4945, 0.8976], ["O", 0.7258, 0.5441, 0.4039], ["O", 0.0661, 0.4409, 0.3331], ["O", 0.2167, 0.6822, 0.4092], ["La", 0.2091, 0.9071, 0.424], ["La", 0.0934, 0.9591, 0.1106], ["Sm", 0.871, 0.1523, 0.8778], ["O", 0.7029, 0.8129, 0.2697], ["O", 0.0751, 0.598, 0.8112], ["O", 0.4541, 0.7078, 0.043], ["O", 0.8945, 0.9595, 0.1764], ["O", 0.5318, 0.156, 0.3618], ["La", 0.0717, 0.6495, 0.2679], ["Sm", 0.8769, 0.4105, 0.4215], ["La", 0.2168, 0.67, 0.9577], ["La", 0.0312, 0.3988, 0.746], ["O", 0.956, 0.6943, 0.4604], ["O", 0.7797, 0.041, 0.3761], ["O", 0.6369, 0.575, 0.671], ["O", 0.9165, 0.5831, 0.1325], ["O", 0.7173, 0.3048, 0.5078], ["O", 0.2437, 0.5934, 0.1695], ["O", 0.7214, 0.732, 0.0115], ["O", 0.8176, 0.3473, 0.2261], ["O", 0.8544, 0.0049, 0.7468], ["La", 0.7032, 0.3386, 0.0403], ["La", 0.8833, 0.6411, 0.9279], ["La", 0.5167, 0.6494, 0.5234], ["Sm", 0.1684, 0.209, 0.9613], ["O", 0.5027, 0.3014, 0.7226], ["O", 0.0565, 0.0579, 0.8923], ["O", 0.2063, 0.3678, 0.0532], ["O", 0.6971, 0.2411, 0.8549], ["O", 0.3865, 0.5246, 0.8911], ["O", 0.166, 0.8633, 0.6295], ["La", 0.5699, 0.6331, 0.8799], ["La", 0.3862, 0.7476, 0.2282], ["O", 0.2719, 0.2086, 0.528], ["La", 0.5798, 0.3796, 0.3561], ["O", 0.8938, 0.4839, 0.6097], ["Sm", 0.8628, 0.1514, 0.234], ["Sm", 0.8024, 0.6539, 0.5824], ["O", 0.7763, 0.1382, 0.0609], ["O", 0.9786, 0.312, 0.9389], ["O", 0.343, 0.6449, 0.6371], ["O", 0.5056, 0.9489, 0.1709]]}, "structure_after_r2scan": {"lattice_angstrom": [[11.145, 0.053, 0.27], [0.053, 12.143, 0.152], [0.27, 0.152, 11.151]], "sites_fractional": [["La", 0.5502, 0.1706, 0.8884], ["O", 0.4863, 0.5869, 0.2963], ["O", 0.3564, 0.0986, 0.9875], ["La", 0.4, 0.4473, 0.101], ["Sm", 0.3567, 0.8417, 0.672], ["O", 0.0715, 0.0681, 0.5027], ["La", 0.8686, 0.859, 0.3725], ["O", 0.4092, 0.3378, 0.2875], ["O", 0.0216, 0.806, 0.9738], ["O", 0.3311, 0.028, 0.603], ["O", 0.0326, 0.1516, 0.1546], ["La", 0.4655, 0.1781, 0.5559], ["O", 0.5151, 0.8096, 0.7887], ["O", 0.6159, 0.0403, 0.6103], ["La", 0.4239, 0.1477, 0.193], ["La", 0.0484, 0.4176, 0.1211], ["O", 0.247, 0.0567, 0.2699], ["La", 0.3398, 0.4366, 0.7286], ["La", 0.8358, 0.1364, 0.5619], ["O", 0.1705, 0.4609, 0.6081], ["O", 0.256, 0.8548, 0.8514], ["La", 0.0327, 0.8936, 0.7878], ["O", 0.2229, 0.7916, 0.1354], ["O", 0.4562, 0.4413, 0.5262], ["O", 0.6102, 0.9841, 0.9057], ["O", 0.6058, 0.5111, 0.0764], ["O", 0.9284, 0.2341, 0.3942], ["La", 0.2728, 0.44, 0.4143], ["La", 0.1277, 0.6472, 0.5948], ["La", 0.6771, 0.3986, 0.6875], ["La", 0.1622, 0.1546, 0.6597], ["Sm", 0.6913, 0.9019, 0.7278], ["O", 0.2008, 0.2982, 0.8078], ["O", 0.8605, 0.7616, 0.7467], ["La", 0.7025, 0.622, 0.2119], ["O", 0.9665, 0.2271, 0.6991], ["O", 0.6986, 0.8094, 0.5387], ["La", 0.7033, 0.9177, 0.0868], ["La", 0.4185, 0.908, 0.9654], ["La", 0.5848, 0.9463, 0.4141], ["O", 0.4174, 0.826, 0.4517], ["O", 0.524, 0.2873, 0.0471], ["O", 0.0675, 0.8594, 0.3131], ["La", 0.127, 0.2063, 0.3344], ["O", 0.7825, 0.5041, 0.8663], ["O", 0.71, 0.5397, 0.4167], ["O", 0.0716, 0.4261, 0.3296], ["O", 0.2307, 0.6388, 0.3961], ["La", 0.2095, 0.9362, 0.4353], ["La", 0.0844, 0.9456, 0.1155], ["Sm", 0.8848, 0.1481, 0.8862], ["O", 0.6895, 0.8064, 0.2747], ["O", 0.0813, 0.5869, 0.8286], ["O", 0.4366, 0.7209, 0.0337], ["O", 0.8832, 0.955, 0.1759], ["O", 0.5383, 0.1367, 0.3626], ["La", 0.083, 0.6646, 0.2638], ["Sm", 0.8809, 0.4153, 0.4145], ["La", 0.2311, 0.6763, 0.9509], ["La", 0.005, 0.4069, 0.7645], ["O", 0.9523, 0.6755, 0.4501], ["O", 0.7868, 0.0315, 0.3954], ["O", 0.617, 0.5859, 0.6793], ["O", 0.9154, 0.5805, 0.1465], ["O", 0.7034, 0.2952, 0.5154], ["O", 0.2003, 0.5511, 0.1166], ["O", 0.7157, 0.7361, 0.0153], ["O", 0.781, 0.3516, 0.2326], ["O", 0.8581, 0.0115, 0.7489], ["La", 0.7331, 0.3648, 0.0224], ["La", 0.896, 0.6563, 0.9339], ["La", 0.5038, 0.6337, 0.5107], ["Sm", 0.1812, 0.1964, 0.9789], ["O", 0.4879, 0.2857, 0.7291], ["O", 0.0704, 0.0583, 0.8975], ["O", 0.2286, 0.3086, 0.1243], ["O", 0.7278, 0.2649, 0.8305], ["O", 0.3903, 0.5251, 0.9014], ["O", 0.1519, 0.836, 0.6181], ["La", 0.5744, 0.6357, 0.893], ["La", 0.3956, 0.7535, 0.2375], ["O", 0.26, 0.2498, 0.5043], ["La", 0.5936, 0.3763, 0.3564], ["O", 0.8759, 0.4692, 0.6098], ["Sm", 0.842, 0.147, 0.2312], ["Sm", 0.8007, 0.6512, 0.5962], ["O", 0.7489, 0.1395, 0.053], ["O", 0.9671, 0.3166, 0.9612], ["O", 0.3342, 0.6514, 0.6529], ["O", 0.4992, 0.9438, 0.1733]]}, "run_times": ["r²SCAN and HSE06 on the channel's crystal in our DFT code (8 atoms): 279 s on 16 vCPUs (AMD EPYC).", "melt, quench and vibrations of the glass with PET-MAD, 6 runs (90 atoms): 1,674 to 1,742 s each on 4 vCPUs (AMD EPYC).", "r²SCAN relaxation of the glass in our DFT code, 6 runs (90 atoms): 443 to 1,576 s each on 16 vCPUs (AMD EPYC, Intel Xeon).", "levels of the glass in our DFT code, once with HSE06 and twice with dielectric-dependent PBE0, 6 runs (90 atoms): 306 to 807 s each on 16 vCPUs (AMD EPYC, Intel Xeon).", "melt and quench of the insulator on the channel with PET-MAD, 10 runs (225 atoms): 571 to 1,683 s each on 16 vCPUs (AMD EPYC, Intel Xeon).", "r²SCAN relaxation of the stack in our DFT code, 10 runs (225 atoms): 326 to 1,019 s each on 16 vCPUs (AMD EPYC, Intel Xeon)."]}